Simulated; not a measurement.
{"series": "A molecule breaks one of a surface atom's bonds (the etchant: HF; the proton's relay: H₂O; the surface: Ge(100)-(2×1), with one H on each dimer atom; the site: 1; the atom's end groups: F; the atom's bonds to the solid: 3; the kind of bond: one to the solid)", "what_changes": "the bond", "about": "These values are gathered from the members' own records, and the series may have further members that aren't given here. A pair of members is compared in the methods that have both. The methods disagree on it if two put it in opposite orders, each by more than any stated margin, and it's otherwise too close to tell if one is within that margin. Signs are counted likewise. A percentage is null where the mean size is within the margin. Agreement between methods doesn't show that they're right.", "quantities": [{"quantity": "the barrier from the lowest earlier minimum on the surface to the saddle, in eV", "methods_and_checks": ["Plane-wave PAW DFT on slabs in VASP 6.6.1, with no zero-point terms. A learned potential proposed the structures, r²SCAN+rVV10 converged them, and any other method is a single point on those. Where 17 saddles from the same search were set against experiments, mostly for small molecules on silicon and metals, r²SCAN+rVV10's energy from the gas was off by 0.38 eV on average (70% of their mean size), and too low in 16. Against seven measured activation energies of eliminations from silanes, halodisilanes and germanes in the gas, r²SCAN+rVV10 with zero-point terms was off by 0.18 eV on average (8%), and missed our mark on the changes between like reactions (0.28 eV off, or about 100% of their mean size). On those molecules ωB97M-V (7%) and CCSD(T) (5%) met our marks. The highest step of one atom's removal didn't predict the measured activation energies of eight whole etches of Si and SiO₂, and missed our mark. Three of those, all by halogens or their atoms, had a stage for which no path to a stable product was found, and the other five were off by 0.8 eV on average (about 80%). These checks, and any counts of repeated searches, are from calculations in our DFT code, another code. The quickest 26 of 28 steps that were searched afresh in both codes had the same sort of outcome, though in one a search found only a part of the path. Their r²SCAN+rVV10 barriers and other energies differed by a mean 0.018 eV (under 2%), and by at most 0.05 eV but for two reaction energies (0.13 and 0.28 eV), whose searches probably found different products. The other 2 weren't compared. RPBE has no dispersion term, so can put a state that dispersion binds, as it does a large adsorbed molecule, far too high. The methods' agreement is therefore also counted without it. A value “on a cluster” is a hybrid's on the slab, corrected to the named method on a cluster that is cut from it, and so isn't independent of that hybrid's."], "members": [{"member": "to *Ge (a back bond)", "r²SCAN+rVV10": 1.64, "HSE06-D3(BJ)": 1.85, "rev-vdW-DF2": 1.56, "RPBE": 1.66, "ωB97M-V on a cluster": 1.91}, {"member": "to *GeH (a dimer bond)", "r²SCAN+rVV10": 1.36, "HSE06-D3(BJ)": 1.46, "rev-vdW-DF2": 1.27, "RPBE": 1.36, "ωB97M-V on a cluster": 1.46}], "agreement": {"margin": 0.03, "all methods but RPBE and ωB97M-V on a cluster": {"on_each_member's_sign": {"agree": 2, "disagree": 0}, "on_each_pair's_order": {"agree": 1, "disagree": 0}}, "all methods": {"on_each_member's_sign": {"agree": 2, "disagree": 0}, "on_each_pair's_order": {"agree": 1, "disagree": 0}}, "HSE06-D3(BJ) against r²SCAN+rVV10": {"on_each_member's_sign": {"agree": 2, "disagree": 0}, "on_each_pair's_order": {"agree": 1, "disagree": 0}, "mean_difference": 0.155, "mean_absolute_difference_as_percent_of_the_mean_size": 10.3, "mean_absolute_difference_in_changes_between_members_as_percent_of_their_mean_size": 39.3}, "rev-vdW-DF2 against r²SCAN+rVV10": {"on_each_member's_sign": {"agree": 2, "disagree": 0}, "on_each_pair's_order": {"agree": 1, "disagree": 0}, "mean_difference": -0.085, "mean_absolute_difference_as_percent_of_the_mean_size": 5.7, "mean_absolute_difference_in_changes_between_members_as_percent_of_their_mean_size": 3.6}, "RPBE against r²SCAN+rVV10": {"on_each_member's_sign": {"agree": 2, "disagree": 0}, "on_each_pair's_order": {"agree": 1, "disagree": 0}, "mean_difference": 0.01, "mean_absolute_difference_as_percent_of_the_mean_size": 0.7, "mean_absolute_difference_in_changes_between_members_as_percent_of_their_mean_size": 7.1}, "ωB97M-V on a cluster against r²SCAN+rVV10": {"on_each_member's_sign": {"agree": 2, "disagree": 0}, "on_each_pair's_order": {"agree": 1, "disagree": 0}, "mean_difference": 0.185, "mean_absolute_difference_as_percent_of_the_mean_size": 12.3, "mean_absolute_difference_in_changes_between_members_as_percent_of_their_mean_size": 60.7}}}, {"quantity": "the largest rise on the whole way from the reactants to the products, any desorption included, in eV", "methods_and_checks": ["Plane-wave PAW DFT on slabs in VASP 6.6.1, with no zero-point terms. A learned potential proposed the structures, r²SCAN+rVV10 converged them, and any other method is a single point on those. Where 17 saddles from the same search were set against experiments, mostly for small molecules on silicon and metals, r²SCAN+rVV10's energy from the gas was off by 0.38 eV on average (70% of their mean size), and too low in 16. Against seven measured activation energies of eliminations from silanes, halodisilanes and germanes in the gas, r²SCAN+rVV10 with zero-point terms was off by 0.18 eV on average (8%), and missed our mark on the changes between like reactions (0.28 eV off, or about 100% of their mean size). On those molecules ωB97M-V (7%) and CCSD(T) (5%) met our marks. The highest step of one atom's removal didn't predict the measured activation energies of eight whole etches of Si and SiO₂, and missed our mark. Three of those, all by halogens or their atoms, had a stage for which no path to a stable product was found, and the other five were off by 0.8 eV on average (about 80%). These checks, and any counts of repeated searches, are from calculations in our DFT code, another code. The quickest 26 of 28 steps that were searched afresh in both codes had the same sort of outcome, though in one a search found only a part of the path. Their r²SCAN+rVV10 barriers and other energies differed by a mean 0.018 eV (under 2%), and by at most 0.05 eV but for two reaction energies (0.13 and 0.28 eV), whose searches probably found different products. The other 2 weren't compared. RPBE has no dispersion term, so can put a state that dispersion binds, as it does a large adsorbed molecule, far too high. The methods' agreement is therefore also counted without it. A value “on a cluster” is a hybrid's on the slab, corrected to the named method on a cluster that is cut from it, and so isn't independent of that hybrid's."], "members": [{"member": "to *Ge (a back bond)", "r²SCAN+rVV10": 1.64, "HSE06-D3(BJ)": 1.85, "rev-vdW-DF2": 1.56, "RPBE": 1.66, "ωB97M-V on a cluster": 1.91}, {"member": "to *GeH (a dimer bond)", "r²SCAN+rVV10": 1.36, "HSE06-D3(BJ)": 1.46, "rev-vdW-DF2": 1.27, "RPBE": 1.36, "ωB97M-V on a cluster": 1.46}], "agreement": {"margin": 0.03, "all methods but RPBE and ωB97M-V on a cluster": {"on_each_member's_sign": {"agree": 2, "disagree": 0}, "on_each_pair's_order": {"agree": 1, "disagree": 0}}, "all methods": {"on_each_member's_sign": {"agree": 2, "disagree": 0}, "on_each_pair's_order": {"agree": 1, "disagree": 0}}, "HSE06-D3(BJ) against r²SCAN+rVV10": {"on_each_member's_sign": {"agree": 2, "disagree": 0}, "on_each_pair's_order": {"agree": 1, "disagree": 0}, "mean_difference": 0.155, "mean_absolute_difference_as_percent_of_the_mean_size": 10.3, "mean_absolute_difference_in_changes_between_members_as_percent_of_their_mean_size": 39.3}, "rev-vdW-DF2 against r²SCAN+rVV10": {"on_each_member's_sign": {"agree": 2, "disagree": 0}, "on_each_pair's_order": {"agree": 1, "disagree": 0}, "mean_difference": -0.085, "mean_absolute_difference_as_percent_of_the_mean_size": 5.7, "mean_absolute_difference_in_changes_between_members_as_percent_of_their_mean_size": 3.6}, "RPBE against r²SCAN+rVV10": {"on_each_member's_sign": {"agree": 2, "disagree": 0}, "on_each_pair's_order": {"agree": 1, "disagree": 0}, "mean_difference": 0.01, "mean_absolute_difference_as_percent_of_the_mean_size": 0.7, "mean_absolute_difference_in_changes_between_members_as_percent_of_their_mean_size": 7.1}, "ωB97M-V on a cluster against r²SCAN+rVV10": {"on_each_member's_sign": {"agree": 2, "disagree": 0}, "on_each_pair's_order": {"agree": 1, "disagree": 0}, "mean_difference": 0.185, "mean_absolute_difference_as_percent_of_the_mean_size": 12.3, "mean_absolute_difference_in_changes_between_members_as_percent_of_their_mean_size": 60.7}}}, {"quantity": "the saddle's energy from the gas, in eV", "methods_and_checks": ["Plane-wave PAW DFT on slabs in VASP 6.6.1, with no zero-point terms. A learned potential proposed the structures, r²SCAN+rVV10 converged them, and any other method is a single point on those. Where 17 saddles from the same search were set against experiments, mostly for small molecules on silicon and metals, r²SCAN+rVV10's energy from the gas was off by 0.38 eV on average (70% of their mean size), and too low in 16. Against seven measured activation energies of eliminations from silanes, halodisilanes and germanes in the gas, r²SCAN+rVV10 with zero-point terms was off by 0.18 eV on average (8%), and missed our mark on the changes between like reactions (0.28 eV off, or about 100% of their mean size). On those molecules ωB97M-V (7%) and CCSD(T) (5%) met our marks. The highest step of one atom's removal didn't predict the measured activation energies of eight whole etches of Si and SiO₂, and missed our mark. Three of those, all by halogens or their atoms, had a stage for which no path to a stable product was found, and the other five were off by 0.8 eV on average (about 80%). These checks, and any counts of repeated searches, are from calculations in our DFT code, another code. The quickest 26 of 28 steps that were searched afresh in both codes had the same sort of outcome, though in one a search found only a part of the path. Their r²SCAN+rVV10 barriers and other energies differed by a mean 0.018 eV (under 2%), and by at most 0.05 eV but for two reaction energies (0.13 and 0.28 eV), whose searches probably found different products. The other 2 weren't compared. RPBE has no dispersion term, so can put a state that dispersion binds, as it does a large adsorbed molecule, far too high. The methods' agreement is therefore also counted without it. A value “on a cluster” is a hybrid's on the slab, corrected to the named method on a cluster that is cut from it, and so isn't independent of that hybrid's."], "members": [{"member": "to *Ge (a back bond)", "r²SCAN+rVV10": 0.52, "HSE06-D3(BJ)": 0.87, "rev-vdW-DF2": 0.55, "RPBE": 1.41, "ωB97M-V on a cluster": 0.93}, {"member": "to *GeH (a dimer bond)", "r²SCAN+rVV10": 0.24, "HSE06-D3(BJ)": 0.48, "rev-vdW-DF2": 0.26, "RPBE": 1.13, "ωB97M-V on a cluster": 0.52}], "agreement": {"margin": 0.03, "all methods but RPBE and ωB97M-V on a cluster": {"on_each_member's_sign": {"agree": 2, "disagree": 0}, "on_each_pair's_order": {"agree": 1, "disagree": 0}}, "all methods": {"on_each_member's_sign": {"agree": 2, "disagree": 0}, "on_each_pair's_order": {"agree": 1, "disagree": 0}}, "HSE06-D3(BJ) against r²SCAN+rVV10": {"on_each_member's_sign": {"agree": 2, "disagree": 0}, "on_each_pair's_order": {"agree": 1, "disagree": 0}, "mean_difference": 0.295, "mean_absolute_difference_as_percent_of_the_mean_size": 77.6, "mean_absolute_difference_in_changes_between_members_as_percent_of_their_mean_size": 39.3}, "rev-vdW-DF2 against r²SCAN+rVV10": {"on_each_member's_sign": {"agree": 2, "disagree": 0}, "on_each_pair's_order": {"agree": 1, "disagree": 0}, "mean_difference": 0.025, "mean_absolute_difference_as_percent_of_the_mean_size": 6.6, "mean_absolute_difference_in_changes_between_members_as_percent_of_their_mean_size": 3.6}, "RPBE against r²SCAN+rVV10": {"on_each_member's_sign": {"agree": 2, "disagree": 0}, "on_each_pair's_order": {"agree": 1, "disagree": 0}, "mean_difference": 0.89, "mean_absolute_difference_as_percent_of_the_mean_size": 234.2, "mean_absolute_difference_in_changes_between_members_as_percent_of_their_mean_size": 0.0}, "ωB97M-V on a cluster against r²SCAN+rVV10": {"on_each_member's_sign": {"agree": 2, "disagree": 0}, "on_each_pair's_order": {"agree": 1, "disagree": 0}, "mean_difference": 0.345, "mean_absolute_difference_as_percent_of_the_mean_size": 90.8, "mean_absolute_difference_in_changes_between_members_as_percent_of_their_mean_size": 46.4}}}, {"quantity": "the adsorption energy, in eV", "methods_and_checks": ["Plane-wave PAW DFT on slabs in VASP 6.6.1, with no zero-point terms. A learned potential proposed the structures, r²SCAN+rVV10 converged them, and any other method is a single point on those. Where 17 saddles from the same search were set against experiments, mostly for small molecules on silicon and metals, r²SCAN+rVV10's energy from the gas was off by 0.38 eV on average (70% of their mean size), and too low in 16. Against seven measured activation energies of eliminations from silanes, halodisilanes and germanes in the gas, r²SCAN+rVV10 with zero-point terms was off by 0.18 eV on average (8%), and missed our mark on the changes between like reactions (0.28 eV off, or about 100% of their mean size). On those molecules ωB97M-V (7%) and CCSD(T) (5%) met our marks. The highest step of one atom's removal didn't predict the measured activation energies of eight whole etches of Si and SiO₂, and missed our mark. Three of those, all by halogens or their atoms, had a stage for which no path to a stable product was found, and the other five were off by 0.8 eV on average (about 80%). These checks, and any counts of repeated searches, are from calculations in our DFT code, another code. The quickest 26 of 28 steps that were searched afresh in both codes had the same sort of outcome, though in one a search found only a part of the path. Their r²SCAN+rVV10 barriers and other energies differed by a mean 0.018 eV (under 2%), and by at most 0.05 eV but for two reaction energies (0.13 and 0.28 eV), whose searches probably found different products. The other 2 weren't compared. RPBE has no dispersion term, so can put a state that dispersion binds, as it does a large adsorbed molecule, far too high. The methods' agreement is therefore also counted without it. A value “on a cluster” is a hybrid's on the slab, corrected to the named method on a cluster that is cut from it, and so isn't independent of that hybrid's."], "members": [{"member": "to *Ge (a back bond)", "r²SCAN+rVV10": -1.12, "HSE06-D3(BJ)": -0.97, "rev-vdW-DF2": -1.02, "RPBE": -0.24, "ωB97M-V on a cluster": -0.97}, {"member": "to *GeH (a dimer bond)", "r²SCAN+rVV10": -1.12, "HSE06-D3(BJ)": -0.98, "rev-vdW-DF2": -1.01, "RPBE": -0.23, "ωB97M-V on a cluster": -0.94}], "agreement": {"margin": 0.03, "all methods but RPBE and ωB97M-V on a cluster": {"on_each_member's_sign": {"agree": 2, "disagree": 0}, "on_each_pair's_order": {"agree": 0, "disagree": 0, "too_close_to_tell": 1}}, "all methods": {"on_each_member's_sign": {"agree": 2, "disagree": 0}, "on_each_pair's_order": {"agree": 0, "disagree": 0, "too_close_to_tell": 1}}, "HSE06-D3(BJ) against r²SCAN+rVV10": {"on_each_member's_sign": {"agree": 2, "disagree": 0}, "on_each_pair's_order": {"agree": 0, "disagree": 0, "too_close_to_tell": 1}, "mean_difference": 0.145, "mean_absolute_difference_as_percent_of_the_mean_size": 12.9, "mean_absolute_difference_in_changes_between_members_as_percent_of_their_mean_size": null}, "rev-vdW-DF2 against r²SCAN+rVV10": {"on_each_member's_sign": {"agree": 2, "disagree": 0}, "on_each_pair's_order": {"agree": 0, "disagree": 0, "too_close_to_tell": 1}, "mean_difference": 0.105, "mean_absolute_difference_as_percent_of_the_mean_size": 9.4, "mean_absolute_difference_in_changes_between_members_as_percent_of_their_mean_size": null}, "RPBE against r²SCAN+rVV10": {"on_each_member's_sign": {"agree": 2, "disagree": 0}, "on_each_pair's_order": {"agree": 0, "disagree": 0, "too_close_to_tell": 1}, "mean_difference": 0.885, "mean_absolute_difference_as_percent_of_the_mean_size": 79.0, "mean_absolute_difference_in_changes_between_members_as_percent_of_their_mean_size": null}, "ωB97M-V on a cluster against r²SCAN+rVV10": {"on_each_member's_sign": {"agree": 2, "disagree": 0}, "on_each_pair's_order": {"agree": 0, "disagree": 0, "too_close_to_tell": 1}, "mean_difference": 0.165, "mean_absolute_difference_as_percent_of_the_mean_size": 14.7, "mean_absolute_difference_in_changes_between_members_as_percent_of_their_mean_size": null}}}, {"quantity": "the reaction energy, in eV", "methods_and_checks": ["Plane-wave PAW DFT on slabs in VASP 6.6.1, with no zero-point terms. A learned potential proposed the structures, r²SCAN+rVV10 converged them, and any other method is a single point on those. Where 17 saddles from the same search were set against experiments, mostly for small molecules on silicon and metals, r²SCAN+rVV10's energy from the gas was off by 0.38 eV on average (70% of their mean size), and too low in 16. Against seven measured activation energies of eliminations from silanes, halodisilanes and germanes in the gas, r²SCAN+rVV10 with zero-point terms was off by 0.18 eV on average (8%), and missed our mark on the changes between like reactions (0.28 eV off, or about 100% of their mean size). On those molecules ωB97M-V (7%) and CCSD(T) (5%) met our marks. The highest step of one atom's removal didn't predict the measured activation energies of eight whole etches of Si and SiO₂, and missed our mark. Three of those, all by halogens or their atoms, had a stage for which no path to a stable product was found, and the other five were off by 0.8 eV on average (about 80%). These checks, and any counts of repeated searches, are from calculations in our DFT code, another code. The quickest 26 of 28 steps that were searched afresh in both codes had the same sort of outcome, though in one a search found only a part of the path. Their r²SCAN+rVV10 barriers and other energies differed by a mean 0.018 eV (under 2%), and by at most 0.05 eV but for two reaction energies (0.13 and 0.28 eV), whose searches probably found different products. The other 2 weren't compared. RPBE has no dispersion term, so can put a state that dispersion binds, as it does a large adsorbed molecule, far too high. The methods' agreement is therefore also counted without it. A value “on a cluster” is a hybrid's on the slab, corrected to the named method on a cluster that is cut from it, and so isn't independent of that hybrid's."], "members": [{"member": "to *Ge (a back bond)", "r²SCAN+rVV10": 0.0, "HSE06-D3(BJ)": 0.21, "rev-vdW-DF2": 0.08, "RPBE": 0.41, "ωB97M-V on a cluster": 0.08}, {"member": "to *GeH (a dimer bond)", "r²SCAN+rVV10": -0.67, "HSE06-D3(BJ)": -0.5, "rev-vdW-DF2": -0.54, "RPBE": -0.17, "ωB97M-V on a cluster": -0.65}], "agreement": {"margin": 0.03, "all methods but RPBE and ωB97M-V on a cluster": {"on_each_member's_sign": {"agree": 1, "disagree": 0, "too_close_to_tell": 1}, "on_each_pair's_order": {"agree": 1, "disagree": 0}}, "all methods": {"on_each_member's_sign": {"agree": 1, "disagree": 0, "too_close_to_tell": 1}, "on_each_pair's_order": {"agree": 1, "disagree": 0}}, "HSE06-D3(BJ) against r²SCAN+rVV10": {"on_each_member's_sign": {"agree": 1, "disagree": 0, "too_close_to_tell": 1}, "on_each_pair's_order": {"agree": 1, "disagree": 0}, "mean_difference": 0.19, "mean_absolute_difference_as_percent_of_the_mean_size": 56.7, "mean_absolute_difference_in_changes_between_members_as_percent_of_their_mean_size": 6.0}, "rev-vdW-DF2 against r²SCAN+rVV10": {"on_each_member's_sign": {"agree": 1, "disagree": 0, "too_close_to_tell": 1}, "on_each_pair's_order": {"agree": 1, "disagree": 0}, "mean_difference": 0.105, "mean_absolute_difference_as_percent_of_the_mean_size": 31.3, "mean_absolute_difference_in_changes_between_members_as_percent_of_their_mean_size": 7.5}, "RPBE against r²SCAN+rVV10": {"on_each_member's_sign": {"agree": 1, "disagree": 0, "too_close_to_tell": 1}, "on_each_pair's_order": {"agree": 1, "disagree": 0}, "mean_difference": 0.455, "mean_absolute_difference_as_percent_of_the_mean_size": 135.8, "mean_absolute_difference_in_changes_between_members_as_percent_of_their_mean_size": 13.4}, "ωB97M-V on a cluster against r²SCAN+rVV10": {"on_each_member's_sign": {"agree": 1, "disagree": 0, "too_close_to_tell": 1}, "on_each_pair's_order": {"agree": 1, "disagree": 0}, "mean_difference": 0.05, "mean_absolute_difference_as_percent_of_the_mean_size": 14.9, "mean_absolute_difference_in_changes_between_members_as_percent_of_their_mean_size": 9.0}}}]}